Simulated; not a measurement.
{"formula": "Bi12NbO20", "space_group": "I23", "property": "relaxed structure and formation energy", "method": {"name": "r²SCAN", "program": "dft", "known_error": "On oxides and halides in our tests, it missed measured formation enthalpies by 0.07 eV per atom and volumes by 1% on average. Its competing phases and elements may have used any of our builds. Put on one zero, their energies agreed within 0.13 meV per atom in nine of ten, but about one magnetic run in fifty ended in another state."}, "notes": ["A learned potential took the relaxation's first steps, and DFT finished it. No distortion of lower symmetry was looked for, except any that an order of spins or orbitals brings, so the crystal may be unstable against one.", "The values with spin–orbit coupling rest on a further run, with no atom moved. All the others leave it out. In our tests on four compounds of Pb, formation energies lay 0.12 eV per atom below measured enthalpies on average without the coupling, and 0.03 below with it.", "The hull is built from a list of measured and predicted phases of these elements, in the same method. Most of those were relaxed by a learned potential and then loosely by DFT, which in a few left the potential's cell as it was.", "In our tests the cohesive energies of 22 transition metals missed by 0.4 eV per atom on average, and a compound carries its elements' errors in proportion.", "Without spin–orbit coupling, which lowers free atoms of Tl, Pb, Bi and Po, the cohesive energy is too high.", "The states at the Fermi level are averaged over about 0.1 eV.", "A label such as O1 counts that element's sites, in the structure's order.", "The formation energy is relative to rhombohedral Bi, bcc Nb and O₂ molecules.", "Our list of phases has no other structure of this formula, so none was compared."], "caution": "Some of these results are doubtful; see the notes after them.", "values": {"formation_energy_eV_per_atom": -1.427, "energy_above_hull_meV_per_atom": 31, "cohesive_energy_eV_per_atom": 4.17, "band_gap_eV": 0.0, "states_at_fermi_level_per_eV_per_atom": 0.15, "unenhanced_sommerfeld_coefficient_mJ_per_K2_per_mol_of_atoms": 0.36, "density_g_per_cm3": 8.84, "volume_Å3_per_atom": 16.62, "magnetic_order": "none", "formation_energy_with_spin_orbit_eV_per_atom": -1.282, "band_gap_with_spin_orbit_eV": 0.0, "states_at_fermi_level_with_spin_orbit_per_eV_per_atom": 0.18, "dimensions_of_bonding": 3, "is_polar": false, "nearest_neighbours_Å": {"Nb–O": 1.86, "Bi–O": 2.11}, "neighbours": {"Bi": "5 O (3 at 2.11 to 2.23 and 2 at 2.59 to 2.72 Å) [1 more O at 3.10 Å]", "Nb": "4 O at 1.86 Å [NbO₄ tetrahedron]", "O1": "3 Bi at 2.23 Å", "O2": "1 Nb at 1.86 Å and 3 Bi at 2.72 Å", "O3": "3 Bi (1 at 2.11, 1 at 2.19 and 1 at 2.59 Å, the nearest two 120° apart)"}, "shortest_distances_of_other_pairs_Å": {"Bi–Bi": 3.64, "Bi–Nb": 3.82}, "lowest_mixture_of_other_formulas": [{"formula": "Bi2O3", "space_group": "P2_1/c", "share_of_atoms": 0.657, "formation_energy_eV_per_atom": -1.284, "structure_is_from": "the Materials Project"}, {"formula": "Bi3NbO7", "space_group": "P-1", "share_of_atoms": 0.333, "formation_energy_eV_per_atom": -1.846, "structure_is_by_analogy": true}, {"formula": "Bi", "share_of_atoms": 0.01}], "energy_above_that_mixture_meV_per_atom": 31}, "structure": {"cell": {"a": 10.313}, "sites": [["Bi", "24f", 0.0211, 0.1768, 0.3246], ["Nb", "2a", 0, 0, 0], ["O", "8c", 0.1914, 0.1914, 0.1914], ["O", "8c", 0.396, 0.396, 0.396], ["O", "24f", 0.0096, 0.366, 0.7463]], "relaxed_in": "r²SCAN", "before_relaxation": {"source": "a guess, made by putting other elements into another crystal's structure, and relaxing or resizing it with learned potentials", "space_group": "I23", "cell": {"a": 10.34}, "sites": [["Bi", "24f", 0.0216, 0.1783, 0.3234], ["Nb", "2a", 0, 0, 0], ["O", "8c", 0.1943, 0.1943, 0.1943], ["O", "8c", 0.3964, 0.3964, 0.3964], ["O", "24f", 0.009, 0.3668, 0.7441]]}}, "notes_on_the_results": {"notes": ["Through its 5 O, Bi shares an edge with 1 Bi, and corners with 8 Bi (Bi–O–Bi 107 to 120°) and 1 Nb. Through its 4 O, Nb shares corners with 12 Bi.", "The relaxed crystal is itself among the listed phases, one built by analogy with a form of Bi₁₂TiO₂₀.", "No lower state came from starting with parallel spins.", "Its Fermi level lies about 0.4 eV above a gap of about 2.8 eV, with 1 electron between them for every 33 atoms. A functional without exact exchange, or a high symmetry, can spread out a carrier that the real crystal traps."]}, "run_times": {"relaxation_and_ground_state": ["The learned potential PET-MAD, first guess at the structure, which DFT may not use (33 atoms): 17 s on 4 vCPUs (AMD EPYC).", "r²SCAN single point, 4 runs (33 atoms): from 16 s (32 k-points, light settings) to 38 s (3×3×3 k-mesh, spin-polarised) on 4 vCPUs (AMD EPYC), summing to 1.9 min.", "r²SCAN relaxation, 2 runs (33 atoms): 20 s (6×6×6 k-mesh, 2 steps) and 34 s (5×5×5 k-mesh, 6 steps) on 16 vCPUs (AMD EPYC).", "r²SCAN single point (33 atoms, 6×6×6 k-mesh, spin-polarised): 45 s on 16 vCPUs (Intel Xeon).", "r²SCAN single point with band energies (33 atoms, 5×5×5 k-mesh, bands at 35 k-points): 31 s on 16 vCPUs (AMD EPYC).", "r²SCAN single point with density of states (33 atoms, 32 k-points, 256-point k-mesh for the density of states): 16 s on 16 vCPUs (AMD EPYC).", "r²SCAN+SOC single point with density of states (33 atoms, 32 k-points, 256-point k-mesh for the density of states): 57 s on 16 vCPUs (AMD EPYC).", "Together these used 63 vCPU-minutes."]}}